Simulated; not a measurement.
{"material": "ZrNBr on ZrSe₃", "family": "stacked monolayers of unlike semiconductors", "design": {"first": "ZrSe3", "second": "ZrNBr"}, "what": "The band offsets of one monolayer on another. The barrier for an electron is the second sheet's conduction edge less the first's, and for a hole the first's valence edge less the second's. Where a sheet's two faces are of different elements, the one named last faces the other sheet. A polar sheet's free structure may be given either way up. No sheet's stability was tested. Structures are Cartesian, in Å.", "method": "Each free sheet is relaxed in r²SCAN+rVV10 within its structure type, after a rough relaxation in PBEsol. Its band edges against the vacuum are HSE06's, with r²SCAN's shift by spin–orbit coupling. A slightly strained common cell, relaxed in r²SCAN+rVV10, adds the dipole that joining makes. It stands for a twisted or incommensurate stack, on which the spacing and binding depend. The sheets' mixing of states and screening of each other are left out, as are excitons, and an alloy is one ordered cell. All is in VASP, without spin polarisation.", "check_against_measurements": {"summary": "No barrier for electrons was scored against a measurement in this family. Five between dichalcogenides of Mo, W or Pt were missed by 0.07 eV on average (Baranowski 2017, Li 2021, Catanzaro 2023, Zhao 2024, Zhang 2025). The one that was found for another sheet, from MoS₂ into BN, is converted from two measurements for holes that disagree (Xing 2020, Huberich 2026), and the calculation is 1.3 eV under their mean. The barrier for holes failed its check, mostly through doubtful measurements that it missed by up to 2.8 eV, as from WSe₂ into SnS₂ (Zribi 2019). It was 0.4 to 0.5 eV too small into BN from three dichalcogenides (Ulstrup 2019, Sushko 2020, Magorrian 2022), and 0.4 too large from MoSe₂ into PbI₂ (Xiao 2020). From WS₂ into GaS it is 0.97 eV, against 0.58 for stoichiometric GaS and 0.92 for a sulphur-poor film (Lu 2021). The least change below is a guess from those misses. No binding energy was checked.", "properties": {"barrier for electrons": {"bar": "unchecked", "least_change_taken_as_resolved": "0.6 eV"}}, "failed": {"barrier for holes": "an error in a change of 1.12 eV, against a bar of 0.35 and 1.07 for predicting no change, mostly through three doubtful measurements among nine"}}, "caution": "Some of these results are doubtful; see the notes after them.", "first": {"name": "ZrSe3", "formula": "ZrSe3", "structure_type": "chains of trigonal prisms, like ZrSe₃", "edges_against_the_facing_vacuum_eV": {"r2SCAN": {"valence": -5.631, "conduction": -4.781}, "HSE06": {"valence": -5.872, "conduction": -4.564}, "HSE06_with_spin_orbit_shift": {"valence": -5.779, "conduction": -4.558}}, "edges_in_this_cell's_zone": ["Γ", "0.58 Å⁻¹ from Γ"], "gap_eV": 1.222, "least_direct_gap_eV": 1.316, "vacuum_rise_from_far_to_facing_side_eV": 0.0, "before_relaxing": {"symbols": ["Zr", "Se", "Se", "Se", "Zr", "Se", "Se", "Se"], "cell": [[3.77, 0.0, 0.0], [0.0, 5.41, 0.0], [0.0, 0.0, 20.20238]], "positions": [[2.8275, 0.740069, 8.630233], [0.9425, 1.890623, 7.0], [2.8275, 3.430398, 9.604625], [0.9425, 4.950692, 7.056215], [0.9425, 3.436459, 11.572147], [0.9425, 0.74613, 10.597755], [2.8275, 2.285904, 13.20238], [2.8275, 4.635835, 13.146165]]}, "relaxed": {"symbols": ["Zr", "Se", "Se", "Se", "Zr", "Se", "Se", "Se"], "cell": [[3.763781, 0.0, 0.0], [0.0, 5.453173, 0.0], [0.0, 0.0, 20.240007]], "positions": [[2.822836, 0.739144, 8.64573], [0.940945, 1.901928, 7.0], [2.822836, 3.465939, 9.609542], [0.940945, 5.005818, 7.026639], [0.940945, 3.470714, 11.594277], [0.940945, 0.743919, 10.630465], [2.822836, 2.307929, 13.240007], [2.822836, 4.657212, 13.213368]]}}, "second": {"name": "ZrNBr", "formula": "ZrNBr", "structure_type": "like β-ZrNCl", "edges_against_the_facing_vacuum_eV": {"r2SCAN": {"valence": -6.582, "conduction": -4.626}, "HSE06": {"valence": -6.989, "conduction": -4.391}, "HSE06_with_spin_orbit_shift": {"valence": -6.968, "conduction": -4.389}}, "edges_in_this_cell's_zone": ["0.15 Å⁻¹ from Γ", "K"], "gap_eV": 2.579, "least_direct_gap_eV": 3.064, "vacuum_rise_from_far_to_facing_side_eV": -0.0, "before_relaxing": {"symbols": ["Br", "Zr", "N", "N", "Zr", "Br"], "cell": [[3.62, 0.0, 0.0], [-1.81, 3.135012, 0.0], [0.0, 0.0, 20.678366]], "positions": [[1.81, 1.045004, 7.0], [0.0, 0.0, 9.039183], [-0.0, 2.090008, 9.489183], [0.0, 0.0, 11.189183], [-0.0, 2.090008, 11.639183], [1.81, 1.045004, 13.678366]]}, "relaxed": {"symbols": ["Br", "Zr", "N", "N", "Zr", "Br"], "cell": [[3.643729, 0.0, 0.0], [-1.821864, 3.155562, 0.0], [0.0, 0.0, 20.557215]], "positions": [[1.821864, 1.051854, 7.0], [0.0, -0.0, 8.977796], [0.0, 2.103708, 9.415787], [0.0, -0.0, 11.141428], [0.0, 2.103708, 11.579419], [1.821864, 1.051854, 13.557215]]}}, "alignment": "type I, with both carriers lowest in ZrSe₃", "barriers_from_first_into_second_eV": {"electron": 0.145, "hole": 1.213}, "stack": {"principal_strains": [[0.0208, -0.0068], [0.0069, -0.0196]], "spacing_A": 3.537, "rigid_binding_meV_per_A2": 14.47, "rise_of_second_sheet_by_the_dipole_eV": -0.024, "before_relaxing": {"symbols": ["Zr", "Se", "Se", "Se", "Zr", "Se", "Se", "Se", "Zr", "Se", "Se", "Se", "Zr", "Se", "Se", "Se", "Zr", "Se", "Se", "Se", "Zr", "Se", "Se", "Se", "Zr", "Se", "Se", "Se", "Zr", "Se", "Se", "Se", "Zr", "Se", "Se", "Se", "Zr", "Se", "Se", "Se", "Zr", "Se", "Se", "Se", "Zr", "Se", "Se", "Se", "Br", "Zr", "N", "N", "Zr", "Br", "Br", "Zr", "N", "N", "Zr", "Br", "Br", "Zr", "N", "N", "Zr", "Br", "Br", "Zr", "N", "N", "Zr", "Br", "Br", "Zr", "N", "N", "Zr", "Br", "Br", "Zr", "N", "N", "Zr", "Br", "Br", "Zr", "N", "N", "Zr", "Br", "Br", "Zr", "N", "N", "Zr", "Br", "Br", "Zr", "N", "N", "Zr", "Br", "Br", "Zr", "N", "N", "Zr", "Br", "Br", "Zr", "N", "N", "Zr", "Br"], "cell": [[9.469388, 0.0, 0.0], [-0.49889, 13.18546, 0.0], [0.0, 0.0, 30.109222]], "positions": [[4.042577, 8.743965, 8.64573], [6.287749, 8.905572, 7.0], [5.704084, 6.54622, 9.609542], [8.179029, 6.403896, 7.026639], [7.243651, 7.64116, 11.594277], [5.582144, 9.838905, 10.630465], [4.998478, 7.479554, 13.240007], [6.429957, 5.586077, 13.213368], [0.969263, 6.546388, 8.64573], [3.214435, 6.707995, 7.0], [2.630769, 4.348643, 9.609542], [5.105715, 4.206319, 7.026639], [4.170337, 5.443583, 11.594277], [2.50883, 7.641328, 10.630465], [1.925164, 5.281977, 13.240007], [3.356643, 3.3885, 13.213368], [4.292022, 2.151235, 8.64573], [6.537194, 2.312842, 7.0], [5.454639, 13.13895, 9.609542], [7.929584, 12.996626, 7.026639], [7.493096, 1.04843, 11.594277], [5.831589, 3.246175, 10.630465], [5.247923, 0.886824, 13.240007], [6.180512, 12.178807, 13.213368], [7.365336, 4.348811, 8.64573], [0.14112, 4.510418, 7.0], [9.026843, 2.151067, 9.609542], [2.032401, 2.008742, 7.026639], [1.097022, 3.246007, 11.594277], [8.904903, 5.443751, 10.630465], [8.321238, 3.084401, 13.240007], [0.283329, 1.190923, 13.213368], [0.719818, 13.139118, 8.64573], [3.46388, 0.115265, 7.0], [2.381324, 10.941373, 9.609542], [4.85627, 10.799049, 7.026639], [3.920891, 12.036313, 11.594277], [2.758275, 1.048598, 10.630465], [1.675719, 11.874707, 13.240007], [3.107198, 9.98123, 13.213368], [7.115891, 10.941541, 8.64573], [-0.108325, 11.103148, 7.0], [8.777398, 8.743797, 9.609542], [1.782956, 8.601472, 7.026639], [0.847577, 9.838737, 11.594277], [8.655458, 12.036481, 10.630465], [8.071792, 9.677131, 13.240007], [0.033884, 7.783653, 13.213368], [4.508154, 10.558544, 23.109222], [5.882437, 12.156782, 21.131426], [6.531929, 10.158985, 20.693435], [5.882437, 12.156782, 18.967794], [6.531929, 10.158985, 18.529803], [4.508154, 10.558544, 16.552007], [7.181421, 8.161188, 23.109222], [8.555705, 9.759425, 21.131426], [9.205197, 7.761629, 20.693435], [8.555705, 9.759425, 18.967794], [9.205197, 7.761629, 18.529803], [7.181421, 8.161188, 16.552007], [1.110094, 9.359866, 23.109222], [2.484377, 10.958104, 21.131426], [3.133869, 8.960307, 20.693435], [2.484377, 10.958104, 18.967794], [3.133869, 8.960307, 18.529803], [1.110094, 9.359866, 16.552007], [3.783361, 6.96251, 23.109222], [5.157645, 8.560747, 21.131426], [5.807137, 6.56295, 20.693435], [5.157645, 8.560747, 18.967794], [5.807137, 6.56295, 18.529803], [3.783361, 6.96251, 16.552007], [6.456629, 4.565154, 23.109222], [7.830913, 6.163391, 21.131426], [8.480405, 4.165594, 20.693435], [7.830913, 6.163391, 18.967794], [8.480405, 4.165594, 18.529803], [6.456629, 4.565154, 16.552007], [0.385301, 5.763832, 23.109222], [1.759585, 7.362069, 21.131426], [2.409077, 5.364272, 20.693435], [1.759585, 7.362069, 18.967794], [2.409077, 5.364272, 18.529803], [0.385301, 5.763832, 16.552007], [3.058569, 3.366475, 23.109222], [4.432852, 4.964713, 21.131426], [5.082345, 2.966916, 20.693435], [4.432852, 4.964713, 18.967794], [5.082345, 2.966916, 18.529803], [3.058569, 3.366475, 16.552007], [5.731837, 0.969119, 23.109222], [7.10612, 2.567356, 21.131426], [7.755612, 0.56956, 20.693435], [7.10612, 2.567356, 18.967794], [7.755612, 0.56956, 18.529803], [5.731837, 0.969119, 16.552007], [9.129897, 2.167797, 23.109222], [1.034792, 3.766035, 21.131426], [1.684284, 1.768238, 20.693435], [1.034792, 3.766035, 18.967794], [1.684284, 1.768238, 18.529803], [9.129897, 2.167797, 16.552007], [1.834886, 12.955901, 23.109222], [3.70806, 1.368678, 21.131426], [3.858662, 12.556341, 20.693435], [3.70806, 1.368678, 18.967794], [3.858662, 12.556341, 18.529803], [1.834886, 12.955901, 16.552007], [7.906214, 11.757223, 23.109222], [0.31, 0.17, 21.131426], [0.460602, 11.357663, 20.693435], [0.31, 0.17, 18.967794], [0.460602, 11.357663, 18.529803], [7.906214, 11.757223, 16.552007]]}, "relaxed": {"symbols": ["Zr", "Se", "Se", "Se", "Zr", "Se", "Se", "Se", "Zr", "Se", "Se", "Se", "Zr", "Se", "Se", "Se", "Zr", "Se", "Se", "Se", "Zr", "Se", "Se", "Se", "Zr", "Se", "Se", "Se", "Zr", "Se", "Se", "Se", "Zr", "Se", "Se", "Se", "Zr", "Se", "Se", "Se", "Zr", "Se", "Se", "Se", "Zr", "Se", "Se", "Se", "Br", "Zr", "N", "N", "Zr", "Br", "Br", "Zr", "N", "N", "Zr", "Br", "Br", "Zr", "N", "N", "Zr", "Br", "Br", "Zr", "N", "N", "Zr", "Br", "Br", "Zr", "N", "N", "Zr", "Br", "Br", "Zr", "N", "N", "Zr", "Br", "Br", "Zr", "N", "N", "Zr", "Br", "Br", "Zr", "N", "N", "Zr", "Br", "Br", "Zr", "N", "N", "Zr", "Br", "Br", "Zr", "N", "N", "Zr", "Br", "Br", "Zr", "N", "N", "Zr", "Br"], "cell": [[9.469388, 0.0, 0.0], [-0.49889, 13.18546, 0.0], [0.0, 0.0, 30.338094]], "positions": [[4.041503, 8.744912, 8.641011], [6.265697, 8.900602, 7.001341], [5.704797, 6.547856, 9.592968], [8.202996, 6.404789, 7.023913], [7.245636, 7.644597, 11.574606], [5.580876, 9.839747, 10.622701], [5.024993, 7.490595, 13.213445], [6.408166, 5.591226, 13.188551], [0.968795, 6.547324, 8.642678], [3.192545, 6.704829, 7.000674], [2.629966, 4.349536, 9.592105], [5.130035, 4.205156, 7.019564], [4.169913, 5.449365, 11.571297], [2.508095, 7.642322, 10.622922], [1.952876, 5.282328, 13.226934], [3.340017, 3.385515, 13.168836], [4.290862, 2.152124, 8.640804], [6.5152, 2.307802, 7.001493], [5.455411, 13.138644, 9.593666], [7.953552, 12.997417, 7.023603], [7.493977, 1.046621, 11.57491], [5.830785, 3.247288, 10.6216], [5.259204, 0.891883, 13.19074], [6.15109, 12.183014, 13.210175], [7.366055, 4.349142, 8.64165], [0.120372, 4.508537, 7.000007], [9.026906, 2.152269, 9.59445], [2.055801, 2.00879, 7.021183], [1.096751, 3.248329, 11.57483], [8.904448, 5.444719, 10.623681], [8.341018, 3.08673, 13.216938], [0.261258, 1.190276, 13.1951], [0.718723, 13.140039, 8.64262], [3.441978, 0.112046, 7.000665], [2.380808, 10.94065, 9.59294], [4.880454, 10.79786, 7.019449], [3.919668, 12.031379, 11.573046], [2.756962, 1.049004, 10.621707], [1.691449, 11.872473, 13.209685], [3.079972, 9.977048, 13.19969], [7.115872, 10.942234, 8.64161], [-0.129108, 11.101104, 7.0], [8.777856, 8.74565, 9.594348], [1.80647, 8.601531, 7.020905], [0.847959, 9.835223, 11.576523], [8.654067, 12.036684, 10.623695], [8.096414, 9.681538, 13.223167], [0.008889, 7.782013, 13.204007], [4.504381, 10.558249, 23.335885], [5.881151, 12.156069, 21.351863], [6.515712, 10.15927, 20.904202], [5.899548, 12.153723, 19.174186], [6.53303, 10.159577, 18.72609], [4.516983, 10.560213, 16.731213], [7.177514, 8.16189, 23.336936], [8.55413, 9.759322, 21.349445], [-0.280606, 7.76279, 20.904106], [8.571959, 9.758272, 19.169971], [-0.263426, 7.761321, 18.725028], [7.18328, 8.158234, 16.730748], [1.106288, 9.359806, 23.335588], [2.48271, 10.956512, 21.3493], [3.118233, 8.960555, 20.903456], [2.500791, 10.955667, 19.17123], [3.135587, 8.960475, 18.723997], [1.113751, 9.362396, 16.728138], [3.780546, 6.963004, 23.33749], [5.156943, 8.560366, 21.349247], [5.791464, 6.56438, 20.905029], [5.174311, 8.560151, 19.170442], [5.809671, 6.562243, 18.72692], [3.78264, 6.957258, 16.73636], [6.452134, 4.564294, 23.337708], [7.82993, 6.163089, 21.350744], [8.463437, 4.167003, 20.906099], [7.847406, 6.163412, 19.172461], [8.480836, 4.165453, 18.730438], [6.4585, 4.557347, 16.744285], [0.380746, 5.763955, 23.337173], [1.758676, 7.362902, 21.349412], [2.392409, 5.366203, 20.905398], [1.775327, 7.362564, 19.171032], [2.40992, 5.364461, 18.728739], [0.383097, 5.760615, 16.736723], [3.054674, 3.366894, 23.337341], [4.432748, 4.964586, 21.350595], [5.066358, 2.967959, 20.907598], [4.450216, 4.965017, 19.174652], [5.084049, 2.966517, 18.732607], [3.05957, 3.365783, 16.754453], [5.728014, 0.967852, 23.338094], [7.105887, 2.566728, 21.351494], [7.739304, 0.569294, 20.907369], [7.12297, 2.565523, 19.17723], [7.756509, 0.568235, 18.731569], [5.742548, 0.969965, 16.754335], [9.125032, 2.16744, 23.337658], [1.033478, 3.766093, 21.351282], [1.668214, 1.768665, 20.906829], [1.051217, 3.765815, 19.176486], [1.685506, 1.76754, 18.733188], [9.134203, 2.168884, 16.756069], [1.830849, 12.955263, 23.337262], [3.707654, 1.367964, 21.351517], [3.84189, 12.555594, 20.905548], [3.725991, 1.367, 19.176899], [3.860291, 12.556059, 18.730218], [1.843218, 12.965456, 16.743558], [7.901341, 11.757207, 23.338061], [0.30938, 0.168705, 21.351383], [0.44349, 11.357572, 20.904688], [0.326623, 0.166601, 19.175493], [0.461571, 11.35795, 18.725415], [7.914906, 11.762467, 16.732757]]}}, "notes_on_the_results": {"warnings": ["One barrier is too near zero for this method to settle the type of alignment."]}, "run_times": ["r²SCAN+rVV10 relaxation of a free sheet in VASP, on 9×6 k-points (8 atoms): 1,345 s on 16 vCPUs (Intel Xeon).", "r²SCAN and HSE06 bands of a free sheet in VASP, on 12×10 k-points (8 atoms): 1,225 s on 60 vCPUs (Intel Xeon).", "r²SCAN bands of a free sheet with spin–orbit coupling in VASP, on 12×10 k-points (8 atoms): 183 s on 60 vCPUs (Intel Xeon).", "r²SCAN+rVV10 relaxation of a free sheet in VASP, on 9×9 k-points (6 atoms): 498 s on 16 vCPUs (Intel Xeon).", "r²SCAN and HSE06 bands of a free sheet in VASP, on 18×18 k-points (6 atoms): 741 s on 16 vCPUs (Intel Xeon).", "r²SCAN bands of a free sheet with spin–orbit coupling in VASP, on 36×36 k-points (6 atoms): 809 s on 16 vCPUs (AMD EPYC).", "r²SCAN+rVV10 search for the stack's spacing in VASP, on 3×2 k-points (114 atoms): 2,504 s on 60 vCPUs (AMD EPYC).", "r²SCAN+rVV10 relaxation of the stack in VASP, on 3×2 k-points (114 atoms): 3,663 s on 60 vCPUs (AMD EPYC).", "r²SCAN+rVV10 energy and dipole of the stack in VASP, on 3×2 k-points (114 atoms): 1,788 s on 60 vCPUs (AMD EPYC).", "r²SCAN+rVV10 energy and dipole of the stack's lower sheet in VASP, on 3×2 k-points (48 atoms): 516 s on 60 vCPUs (AMD EPYC).", "r²SCAN+rVV10 energy and dipole of the stack's upper sheet in VASP, on 3×2 k-points (66 atoms): 850 s on 60 vCPUs (AMD EPYC)."]}